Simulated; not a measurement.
{"material": "amorphous SiO₂/largely crystalline HfO₂ with an oxide layer of 50% Al and 50% Ba", "family": "dipole layers between amorphous silica and largely crystalline hafnia", "design": {"dopant": "Ba", "codopant": "Al", "share": 50}, "added_cations_1e14_per_cm2": {"Al": 3.63, "Ba": 3.63}, "method": "Learned potentials made this structure. NEP89 quenched the two films, and PET-MAD relaxed them, and then, with every mass set to 25 u, melted the middle of the stack at 5000 K, held it at 3200 K for 4.5 ps, cooled it to 1400 K in 9 ps and then to 100 K, and relaxed it. r²SCAN at 500 eV (PAW, Γ point, dipole correction) then relaxed it for up to 12 steps, towards 0.12 eV/Å. Atoms tagged 0 stayed where the potentials put them, and those tagged 2 moved as one body. The undoped stacks' and crystalline oxides' values were calculated beforehand in the DFT code, with the same PAW files. A threshold shift is the vacuum step of a blank, which is the same stack with a layer of HfO₂, less this stack's.", "check_against_measurements": "This method missed its check: for six elements, differences between mean shifts were 0.32 V off, where 0.25 was allowed and predicting no change gives 0.44. That supports a large change's direction, and not its size. The other quantities are unchecked. Measured with Al alone, in other stacks: +40 mV for each 10¹⁴/cm² (Suarez-Segovia et al., IEEE Electron Device Letters), and +0.12 V for 0.56 nm of its oxide (Zheng et al., IEEE Transactions on Electron Devices, 2022). No measured shift was compared for Ba.", "limits": "There is no silicon channel, gate metal or fixed charge, and the layer was put at the interface by hand. The potentials have no explicit long-range electrostatics. PET-MAD's energies favour large dipoles more than r²SCAN's do, so it probably exaggerates differences between layers. The slab's free faces can set its gap. The melt's height is fixed by an assumed volume for each oxide, which the added thickness mostly repeats.", "note": "This is one small glass. Its step scatters from glass to glass by 0.6 to 1.2 V, depending on the layer, so only the mean of many is a prediction. A state's shares are as the DFT code divides it among the atoms, and another division would give other shares.", "zero_of_the_shifts": "The blank only adds HfO₂ to HfO₂, which should shift nothing, yet its vacuum step lies 0.26 ± 0.05 V from that of the stack with no layer, for an unknown cause. So the zero of these shifts is unsure by about that much, and those from the blank were mostly more negative than the measured ones.", "threshold_shift_of_all_cells_V": {"mean": -0.695, "standard_error": 0.081, "cells": 128, "mean_from_the_stack_with_no_layer": -0.43}, "r2SCAN": {"vacuum_step_hafnia_less_silica_eV": -0.296, "slab_gap_eV": 4.216, "highest_filled_state_shares": {"O": 0.94, "Si": 0.0, "Hf": 0.05, "Al": 0.01, "Ba": 0.0}, "lowest_empty_state_shares": {"O": 0.63, "Si": 0.26, "Hf": 0.06, "Al": 0.01, "Ba": 0.03}, "threshold_shift_V": -1.526, "largest_force_left_eV_per_angstrom": 0.087, "dopants": {"Al": {"effective_coordination_number": 4.2, "oxygen_bond_angstrom": 1.795, "share_of_its_oxygens_on_Si": 0.19, "share_of_its_oxygens_on_Hf": 0.75}, "Ba": {"effective_coordination_number": 6.02, "oxygen_bond_angstrom": 2.781, "share_of_its_oxygens_on_Si": 0.43, "share_of_its_oxygens_on_Hf": 0.57}}, "Si_O_Si_bridges": 45, "oxygens_on_one_Si": 6, "O_O_bonds": 0}, "structure_from_the_learned_potentials": {"cell_angstrom": [10.5, 10.5, 29.0], "elements": "O O Si O O O O O O Si Si Si Si O O Si O Si O O O Si Si O O Si O O Si O O O O Si O Si Si O O Si O O O O O O O O Si O O O Si O O O O Si Si Si Si O Si Si O O O O O Si O O Hf O O Hf O Hf Hf O O O Hf Hf O O Hf O Hf O Hf O O O Hf O Hf O O O O O Hf O O O O O O O O O O O O O O O O Hf O O Hf Hf O O O Hf O O Hf Hf O O O Hf O O Hf Hf O Hf Hf Hf Al O O O O Al O Al O O O Ba Ba O Ba O Ba Al", "tags": "110010010100100011101110111010101001111001101001011001010110000100111010212121212121211122222212111112212222111211112111111211222211222212212122111111111111111111", "positions_angstrom": [[3.058, 3.156, 16.566], [4.573, 8.83, 9.833], [0.344, 5.976, 6.15], [9.718, 9.804, 5.339], [3.496, 3.036, 10.061], [4.152, 6.838, 7.837], [7.251, 0.693, 5.223], [10.264, 4.937, 10.591], [0.529, 8.757, 7.457], [7.472, 9.976, 13.115], [0.458, 9.596, 8.829], [3.5, 6.407, 6.41], [5.449, 6.218, 11.352], [6.832, 5.11, 6.7], [0.654, 3.058, 7.882], [5.507, 4.121, 6.569], [6.873, 10.081, 9.753], [9.93, 8.901, 11.41], [8.05, 5.089, 9.233], [6.113, 8.684, 7.843], [1.126, 2.208, 10.515], [4.859, 3.793, 9.651], [0.174, 5.819, 11.922], [4.323, 5.068, 5.953], [10.345, 7.663, 15.893], [2.191, 9.739, 11.127], [4.274, 6.504, 12.463], [5.189, 3.599, 8.077], [0.308, 2.105, 9.137], [5.562, 2.706, 5.697], [10.064, 7.344, 11.76], [8.28, 10.356, 7.426], [0.714, 9.846, 11.884], [6.818, 10.139, 8.109], [4.544, 0.043, 5.307], [2.63, 2.205, 11.158], [2.766, 7.165, 12.545], [6.08, 9.705, 12.216], [9.743, 9.152, 9.804], [5.759, 1.071, 5.86], [3.595, 9.379, 7.457], [6.35, 7.496, 10.924], [5.995, 3.103, 10.586], [9.48, 6.137, 7.08], [2.509, 2.758, 12.638], [8.721, 3.647, 7.43], [3.735, 7.748, 5.448], [1.819, 9.232, 9.641], [0.486, 8.895, 5.823], [9.335, 2.583, 9.642], [1.802, 6.083, 11.81], [1.92, 6.02, 6.628], [4.563, 8.34, 8.261], [8.254, 3.59, 11.642], [1.916, 9.595, 5.378], [4.824, 5.371, 10.108], [0.292, 7.362, 5.254], [5.968, 9.08, 10.7], [6.661, 3.657, 11.954], [8.717, 0.44, 5.955], [3.476, 9.358, 5.829], [0.119, 4.393, 5.671], [10.071, 3.192, 6.666], [8.947, 4.074, 10.216], [9.642, 1.796, 5.953], [0.574, 0.648, 8.453], [3.007, 8.596, 11.868], [3.028, 0.612, 11.17], [6.021, 3.039, 13.288], [8.234, 5.179, 7.567], [7.522, 9.168, 14.516], [5.866, 0.78, 7.456], [6.656, 5.891, 22.25], [7.423, 7.501, 16.631], [4.908, 7.005, 21.959], [7.002, 6.871, 18.458], [6.655, 4.518, 23.722], [4.917, 4.565, 19.627], [1.409, 3.228, 23.35], [10.278, 5.662, 20.212], [3.158, 4.518, 23.721], [6.261, 8.571, 19.174], [8.408, 8.478, 23.346], [3.065, 1.868, 18.109], [1.41, 9.733, 21.764], [1.13, 2.823, 18.161], [8.391, 3.923, 19.569], [9.759, 0.35, 15.546], [3.156, 5.891, 22.248], [3.157, 9.768, 23.722], [10.157, 0.645, 22.246], [10.157, 4.521, 23.723], [3.158, 2.078, 23.777], [6.658, 7.327, 23.775], [1.34, 9.781, 19.446], [1.409, 4.482, 21.767], [8.931, 9.107, 16.17], [10.076, 3.151, 20.142], [1.185, 5.406, 18.07], [3.314, 3.262, 19.516], [2.294, 7.426, 14.026], [8.406, 4.483, 21.768], [8.408, 3.227, 23.35], [8.754, 7.811, 19.142], [10.158, 2.079, 23.774], [3.156, 7.327, 23.773], [4.908, 1.756, 21.96], [10.158, 7.33, 23.774], [8.637, 2.181, 18.184], [3.434, 8.714, 19.124], [7.47, 10.304, 17.455], [8.406, 9.732, 21.762], [8.714, 5.407, 18.185], [10.144, 0.178, 20.157], [6.327, 3.274, 18.818], [3.046, 0.52, 20.083], [8.407, 7.007, 21.959], [3.095, 5.691, 20.125], [6.76, 5.512, 20.116], [6.734, 1.725, 17.365], [4.837, 0.818, 18.075], [6.731, 0.479, 20.114], [10.269, 1.398, 17.209], [6.657, 0.642, 22.25], [1.476, 5.248, 15.473], [1.668, 0.412, 17.772], [10.157, 9.771, 23.716], [1.408, 8.478, 23.346], [4.907, 9.729, 21.765], [1.409, 1.759, 21.959], [8.363, 9.814, 19.403], [1.239, 4.148, 19.756], [4.908, 4.48, 21.765], [6.658, 2.077, 23.776], [6.658, 9.768, 23.721], [4.908, 8.475, 23.349], [4.939, 6.075, 18.248], [8.407, 1.758, 21.959], [3.157, 0.642, 22.25], [2.867, 6.948, 18.459], [1.407, 7.007, 21.958], [4.926, 10.016, 19.673], [10.156, 5.893, 22.25], [4.908, 3.226, 23.348], [1.497, 7.004, 15.523], [7.71, 1.046, 13.409], [10.171, 5.051, 13.208], [8.672, 9.517, 12.147], [9.856, 9.841, 17.92], [6.697, 1.97, 14.509], [1.006, 7.837, 18.969], [10.136, 6.644, 18.785], [7.423, 2.902, 15.813], [2.834, 7.464, 16.587], [5.698, 1.06, 15.598], [8.935, 5.224, 15.403], [10.326, 2.134, 13.374], [6.429, 5.251, 12.182], [5.229, 9.088, 15.987], [0.112, 2.954, 15.898], [3.656, 4.252, 14.268], [1.4, 3.983, 16.686]]}, "structure_after_r2SCAN": {"cell_angstrom": [10.5, 10.5, 29.0], "elements": "O O Si O O O O O O Si Si Si Si O O Si O Si O O O Si Si O O Si O O Si O O O O Si O Si Si O O Si O O O O O O O O Si O O O Si O O O O Si Si Si Si O Si Si O O O O O Si O O Hf O O Hf O Hf Hf O O O Hf Hf O O Hf O Hf O Hf O O O Hf O Hf O O O O O Hf O O O O O O O O O O O O O O O O Hf O O Hf Hf O O O Hf O O Hf Hf O O O Hf O O Hf Hf O Hf Hf Hf Al O O O O Al O Al O O O Ba Ba O Ba O Ba Al", "tags": "110010010100100011101110111010101001111001101001011001010110000100111010212121212121211122222212111112212222111211112111111211222211222212212122111111111111111111", "positions_angstrom": [[3.184, 3.012, 16.457], [4.575, 8.798, 9.844], [0.344, 5.976, 6.15], [9.718, 9.804, 5.339], [3.546, 3.089, 10.081], [4.152, 6.838, 7.837], [7.251, 0.693, 5.223], [10.316, 4.993, 10.467], [0.529, 8.757, 7.457], [7.478, 9.936, 13.08], [0.458, 9.596, 8.829], [3.5, 6.407, 6.41], [5.562, 6.263, 11.265], [6.832, 5.11, 6.7], [0.654, 3.058, 7.882], [5.507, 4.121, 6.569], [6.855, 10.125, 9.742], [9.938, 8.91, 11.37], [8.053, 5.093, 9.225], [6.113, 8.684, 7.843], [1.162, 2.256, 10.487], [4.917, 3.815, 9.655], [0.295, 5.838, 11.801], [4.323, 5.068, 5.953], [10.462, 7.531, 15.784], [2.177, 9.779, 11.121], [4.376, 6.607, 12.322], [5.189, 3.599, 8.077], [0.317, 2.109, 9.139], [5.562, 2.706, 5.697], [10.183, 7.372, 11.719], [8.28, 10.356, 7.426], [0.676, 9.93, 11.829], [6.818, 10.139, 8.109], [4.544, 0.043, 5.307], [2.662, 2.234, 11.139], [2.838, 7.156, 12.441], [6.07, 9.679, 12.202], [9.727, 9.15, 9.767], [5.759, 1.071, 5.86], [3.595, 9.379, 7.457], [6.472, 7.525, 10.815], [6.049, 3.138, 10.606], [9.48, 6.137, 7.08], [2.552, 2.744, 12.63], [8.721, 3.647, 7.43], [3.735, 7.748, 5.448], [1.812, 9.214, 9.652], [0.486, 8.895, 5.823], [9.348, 2.594, 9.64], [1.911, 6.13, 11.591], [1.92, 6.02, 6.628], [4.563, 8.34, 8.261], [8.334, 3.65, 11.64], [1.916, 9.595, 5.378], [4.932, 5.403, 10.041], [0.292, 7.362, 5.254], [5.991, 9.088, 10.678], [6.745, 3.708, 11.958], [8.717, 0.44, 5.955], [3.476, 9.358, 5.829], [0.119, 4.393, 5.671], [10.071, 3.192, 6.666], [8.994, 4.105, 10.197], [9.642, 1.796, 5.953], [0.574, 0.648, 8.453], [2.96, 8.683, 11.961], [3.037, 0.636, 11.103], [6.145, 3.109, 13.315], [8.234, 5.179, 7.567], [7.563, 9.109, 14.46], [5.866, 0.78, 7.456], [6.826, 5.671, 22.16], [7.569, 7.327, 16.526], [5.077, 6.784, 21.869], [7.15, 6.694, 18.346], [6.824, 4.298, 23.632], [5.09, 4.376, 19.54], [1.578, 3.007, 23.26], [10.413, 5.439, 20.111], [3.328, 4.298, 23.63], [6.377, 8.391, 19.01], [8.577, 8.257, 23.256], [3.229, 1.691, 17.966], [1.58, 9.512, 21.673], [1.292, 2.598, 18.086], [8.591, 3.762, 19.493], [9.9, 0.194, 15.433], [3.326, 5.671, 22.157], [3.326, 9.548, 23.632], [10.327, 0.424, 22.156], [10.327, 4.3, 23.632], [3.327, 1.857, 23.686], [6.827, 7.107, 23.684], [1.547, 9.575, 19.37], [1.578, 4.262, 21.676], [9.039, 8.976, 16.064], [10.253, 2.949, 20.054], [1.398, 5.185, 18.007], [3.5, 3.064, 19.386], [2.409, 7.16, 13.954], [8.575, 4.262, 21.677], [8.577, 3.007, 23.259], [8.885, 7.641, 19.08], [10.327, 1.859, 23.684], [3.326, 7.106, 23.682], [5.077, 1.536, 21.869], [10.327, 7.11, 23.684], [8.804, 1.975, 18.125], [3.567, 8.512, 19.049], [7.604, 10.137, 17.336], [8.575, 9.512, 21.672], [8.894, 5.251, 18.08], [10.328, -0.039, 20.053], [6.492, 3.096, 18.732], [3.209, 0.323, 19.995], [8.576, 6.786, 21.868], [3.266, 5.485, 20.041], [6.933, 5.33, 20.018], [6.896, 1.57, 17.295], [4.992, 0.624, 17.983], [6.887, 0.274, 20.02], [10.433, 1.2, 17.143], [6.826, 0.421, 22.159], [1.507, 5.091, 15.433], [1.842, 0.204, 17.677], [10.326, 9.55, 23.625], [1.578, 8.257, 23.256], [5.076, 9.509, 21.675], [1.578, 1.538, 21.869], [8.531, 9.644, 19.313], [1.423, 3.931, 19.674], [5.078, 4.26, 21.674], [6.828, 1.857, 23.685], [6.827, 9.548, 23.631], [5.077, 8.255, 23.258], [5.094, 5.884, 18.158], [8.576, 1.538, 21.868], [3.326, 0.421, 22.16], [3.018, 6.736, 18.374], [1.576, 6.787, 21.867], [5.078, 9.826, 19.585], [10.326, 5.672, 22.16], [5.078, 3.006, 23.258], [1.592, 6.843, 15.466], [7.734, 1.005, 13.337], [10.361, 5.047, 13.089], [8.64, 9.444, 12.086], [9.974, 9.669, 17.795], [6.776, 1.943, 14.473], [1.149, 7.634, 18.884], [10.258, 6.478, 18.729], [7.6, 2.778, 15.771], [2.963, 7.265, 16.501], [5.796, 0.999, 15.538], [9.09, 5.105, 15.316], [10.413, 2.016, 13.381], [6.505, 5.305, 12.141], [5.346, 8.99, 15.962], [0.246, 2.778, 15.845], [3.693, 4.3, 14.21], [1.523, 3.804, 16.628]]}, "run_times": ["melt and quench of 2 cells with the learned potential PET-MAD, 64 runs (162 atoms): 2,515 to 5,271 s each on 4 vCPUs (AMD EPYC, Intel Xeon).", "r²SCAN relaxation, 128 runs (162 atoms): 84 to 915 s each on 16 vCPUs (AMD EPYC, Intel Xeon).", "HSE06 single point, 4 runs (162 atoms): 379 to 1,149 s each on 16 vCPUs (AMD EPYC, Intel Xeon)."]}